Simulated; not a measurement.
{"material": "amorphous Ti₆₆Hf₁₉Y₁₅ oxide", "nominal_atomic_percent": {"Hf": 6.5, "O": 65.81, "Ti": 22.56, "Y": 5.13}, "how_its_cells_were_made": "The learned potential PET-MAD-S 1.6 cooled 6 melts of about 100 atoms (starting temperature 3000 to 3400 K) at 67 to 75 K/ps, with its pressure corrected to DFT's, to 45% of their starting temperature, and then to 300 K in a few ps. VASP, in r²SCAN+rVV10 without spin, then relaxed each glass's atoms and volume at 0 K. Springs kept the hot anions from pairing. So fast a quench leaves more disorder than a real glass has, and the composition may really crystallise or unmix.", "cell": "Number 3 of 6. One cell's values scatter about the glass's.", "atoms_in_the_cell": {"Hf": 6, "O": 65, "Ti": 22, "Y": 6}, "structure": {"method": "A learned potential's quench, last relaxed in r²SCAN+rVV10 by our DFT code.", "cubic_cell_side_angstrom": 10.575, "positions_angstrom": {"Hf": [[7.91, 10.28, 4.33], [8.9, 8.85, 9.04], [9.46, 1.37, 8.58], [7.08, 2.78, 6.39], [5.21, 5.21, 6.51], [0.14, 3.81, 10.11]], "O": [[7.57, 1.37, 7.77], [4.05, 4.83, 4.69], [2.18, 6.35, 6.13], [1.2, 8.82, 6.29], [4.94, 7.06, 2.88], [6.38, 9.49, 3.0], [10.47, 10.03, 8.42], [0.12, 1.5, 6.92], [4.83, 7.17, 6.01], [8.85, 0.85, 2.66], [9.96, 6.78, 4.96], [3.56, 9.16, 7.32], [6.33, 1.61, 10.56], [1.08, 1.16, 3.07], [8.66, 4.18, 6.55], [0.24, 5.71, 0.28], [10.25, 7.93, 10.2], [8.15, 5.57, 9.87], [7.87, 8.09, 0.05], [2.34, 0.79, 8.51], [4.99, 0.5, 8.22], [7.27, 1.46, 4.91], [10.01, 3.37, 1.47], [7.32, 3.39, 1.91], [7.0, 9.03, 8.13], [2.25, 0.65, 5.73], [1.13, 8.91, 3.47], [6.89, 6.23, 7.22], [8.56, 4.89, 3.73], [9.13, 8.8, 3.34], [4.64, 3.33, 2.53], [8.39, 0.09, 9.77], [10.08, 6.74, 2.22], [8.98, 7.3, 7.67], [2.36, 6.41, 3.47], [8.72, 9.05, 5.89], [6.29, 9.43, 5.56], [9.86, 2.74, 4.45], [3.51, 4.58, 7.38], [2.37, 2.98, 4.55], [8.92, 3.17, 9.35], [6.11, 3.83, 7.94], [7.09, 7.14, 4.56], [3.04, 1.13, 0.61], [5.36, 5.38, 0.88], [0.55, 10.08, 1.01], [4.45, 1.08, 3.84], [10.39, 5.13, 8.38], [3.83, 9.25, 1.86], [3.67, 8.84, 4.54], [4.61, 7.63, 9.5], [2.14, 4.38, 1.2], [4.49, 3.31, 10.2], [5.5, 9.81, 10.45], [0.67, 4.75, 3.61], [2.17, 7.21, 1.23], [0.36, 1.73, 10.01], [4.78, 2.35, 6.15], [0.86, 4.38, 6.11], [6.31, 4.19, 5.13], [2.38, 9.18, 9.87], [2.01, 6.64, 8.74], [1.82, 3.69, 8.94], [10.2, 0.02, 4.75], [7.6, 6.54, 1.94]], "Ti": [[1.67, 5.11, 7.73], [8.62, 5.52, 8.03], [3.96, 4.19, 1.04], [4.16, 2.8, 4.37], [10.51, 10.35, 2.65], [10.45, 8.63, 5.06], [0.87, 1.58, 4.79], [4.14, 9.24, 9.15], [8.87, 2.8, 2.64], [1.46, 7.55, 10.15], [2.76, 8.23, 2.81], [5.57, 8.21, 4.11], [1.67, 0.44, 10.39], [2.19, 5.01, 4.76], [9.85, 4.48, 5.04], [3.09, 7.92, 6.08], [6.54, 0.4, 9.29], [9.0, 6.7, 0.6], [1.13, 5.7, 2.07], [8.73, 6.9, 3.52], [7.26, 8.01, 6.65], [1.28, 0.06, 7.23]], "Y": [[4.53, 0.16, 5.92], [3.76, 2.59, 8.32], [5.79, 7.73, 0.85], [6.76, 3.76, 10.24], [4.91, 0.65, 1.68], [6.26, 5.04, 3.07]]}}, "density": {"method": "The volume that VASP's r²SCAN+rVV10 gave after the learned potential's quench.", "known_error": "It was 4% from the measured density (root mean square) in 45 oxide glasses and dense films.", "g_per_cm3": 5.19}, "thermal_conductivity": {"method": "Calculated by the harmonic theory of Allen and Feldman, in r²SCAN+rVV10 without spin, by our plane-wave PAW DFT code. That relaxed the cell's atoms again at its volume, to 0.003 eV/Å, and found its force constants by perturbation theory, at 500 eV and Γ. They were interpolated to 4×4×4 wavevectors, with the long-ranged forces of the Born charges. A mode's diffusivity sums its couplings to the others by the heat flux, and we gave that sum's delta function a Gaussian's standard deviation of 1.2 meV, which is four spacings of the lower half of the modes. The modes have Bose–Einstein statistics, and the structure is frozen at every temperature. Anharmonicity, the long free paths of sound waves, any electrons' heat and a film's interfaces are left out.", "known_error": "It usually reads low, and it failed its check on films. For about 55 bulk oxide glasses at room temperature, it gave a median 0.8 of the measured value, and 0.65 to 1.1 for eight in ten. About a quarter of those were measured as diffusivities, which we multiplied by our own heat capacities. For 19 oxide and nitride films the median was 0.8 too, but that range was 0.5 to 1.6, and it predicted the changes between one laboratory's films no better than assuming none. In–Zn and In–Ga–Zn oxides read 0.45 to 0.75, and no oxide of Hf or Zr could be checked. Other temperatures are nearly unchecked, and the cold values can be much lower still, as Si₃N₄'s was at 100 K.", "at_300_k_w_per_m_k": 1.01, "along_x_y_and_z_at_300_k_w_per_m_k": [1.03, 1.0, 1.0], "by_temperature_w_per_m_k": {"100 K": 0.469, "150 K": 0.671, "200 K": 0.822, "250 K": 0.931, "300 K": 1.01, "400 K": 1.11, "500 K": 1.17, "600 K": 1.2}}, "dielectric_response": {"method": "Perturbation theory in r²SCAN+rVV10 by our DFT code, on a shifted 2×2×2 mesh, with the ions' part from the harmonic modes at Γ. One soft mode can dominate that part in a cell.", "known_error": "These weren't themselves checked against measurements. In 356 oxide cells both constants were a median 2% above those of a method in VASP, whose static constant erred by about 25% against measured oxides. That one was 1.6 to 1.8 times too high for five of nine films with much La or Zr, and only 0.4 to 0.6 of the four highest measured constants, those of Nb₂O₅, SrTa₂O₆, LaLuO₃ and a bismuth borate.", "electronic_dielectric_constant": 4.9, "static_dielectric_constant": 27.5, "mean_born_charges_e": {"Hf": 5.16, "O": -2.53, "Ti": 4.92, "Y": 4.25}}, "run_times": ["r²SCAN+rVV10 relaxation, perturbation theory with a field and Allen–Feldman sums in our DFT code (99 atoms): 636 s on 16 vCPUs (AMD EPYC)."]}